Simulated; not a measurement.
{"material": "amorphous Zn₅₃In₃₄Al₁₃ oxide", "nominal_atomic_percent": {"Al": 5.82, "In": 15.21, "O": 55.26, "Zn": 23.71}, "how_its_cells_were_made": "The learned potential PET-MAD-S 1.6 cooled 6 melts of about 100 atoms (starting temperature 2700 to 3200 K) at 60 to 69 K/ps, with its pressure corrected to DFT's, to 45% of their starting temperature, and then to 300 K in a few ps. VASP, in r²SCAN+rVV10 without spin, then relaxed each glass's atoms and volume at 0 K. Springs kept the hot anions from pairing. So fast a quench leaves more disorder than a real glass has, and the composition may really crystallise or unmix.", "cell": "Number 1 of 6. One cell's values scatter about the glass's.", "atoms_in_the_cell": {"Al": 6, "In": 16, "O": 57, "Zn": 24}, "structure": {"method": "A learned potential's quench, last relaxed in r²SCAN+rVV10 by our DFT code.", "cubic_cell_side_angstrom": 10.79, "positions_angstrom": {"Al": [[0.04, 6.04, 3.91], [9.64, 1.72, 5.61], [7.06, 1.37, 3.65], [3.24, 2.82, 7.09], [2.9, 5.7, 3.77], [8.85, 0.04, 1.07]], "In": [[6.97, 2.88, 1.1], [2.32, 4.22, 9.84], [4.22, 7.78, 9.77], [1.28, 2.77, 4.25], [7.11, 5.04, 9.49], [5.58, 10.29, 0.44], [9.53, 8.33, 6.87], [8.11, 8.2, 10.11], [1.52, 6.27, 7.02], [10.19, 3.25, 0.37], [8.54, 1.03, 8.98], [3.4, 1.72, 1.34], [3.73, 10.54, 4.03], [4.05, 8.09, 6.04], [9.23, 5.07, 6.15], [6.06, 5.01, 4.71]], "O": [[0.8, 2.76, 9.63], [8.39, 6.63, 7.21], [9.73, 1.63, 7.35], [4.66, 2.65, 6.12], [10.77, 6.55, 5.59], [5.27, 6.21, 6.29], [6.37, 2.98, 3.32], [3.47, 1.88, 8.57], [4.14, 10.6, 1.87], [9.83, 10.14, 2.37], [0.11, 2.51, 2.37], [6.32, 7.16, 9.19], [8.35, 9.56, 8.25], [0.54, 7.26, 2.74], [8.7, 4.05, 1.62], [6.63, 1.24, 8.14], [3.83, 5.7, 9.95], [4.78, 8.65, 4.1], [1.34, 4.84, 3.76], [10.07, 8.92, 10.62], [0.24, 7.49, 8.24], [5.89, 8.95, 6.64], [0.1, 9.3, 5.66], [2.73, 4.47, 7.66], [5.72, 3.98, 8.43], [3.34, 6.37, 2.18], [8.26, 8.75, 4.88], [3.02, 1.79, 3.49], [9.79, 1.03, 10.71], [7.58, 10.2, 10.77], [3.17, 3.64, 0.86], [4.11, 4.56, 4.16], [5.74, 0.43, 4.26], [3.22, 7.36, 7.83], [1.89, 9.82, 3.19], [1.38, 10.47, 8.42], [5.38, 1.69, 0.3], [1.73, 2.31, 6.34], [8.18, 3.05, 9.96], [5.27, 8.25, 0.76], [6.45, 6.34, 3.19], [10.7, 4.79, 7.71], [2.53, 6.97, 5.0], [7.44, 4.01, 5.88], [4.73, 9.88, 9.25], [3.13, 10.16, 6.11], [8.69, 6.12, 10.21], [0.2, 0.9, 4.74], [8.28, 7.69, 1.65], [0.71, 5.28, 0.02], [8.3, 0.99, 4.81], [10.05, 3.35, 5.09], [1.75, 0.53, 0.8], [2.26, 8.21, 10.79], [9.13, 5.62, 3.85], [6.26, 4.82, 0.67], [7.75, 1.09, 2.03]], "Zn": [[5.04, 7.58, 2.52], [4.59, 2.67, 4.2], [10.14, 8.27, 1.62], [0.9, 0.8, 9.9], [6.63, 7.25, 7.24], [0.38, 2.92, 7.71], [2.53, 9.53, 1.34], [5.24, 2.22, 9.25], [9.38, 3.63, 3.3], [0.87, 8.83, 9.47], [1.69, 6.62, 1.07], [1.23, 0.02, 6.34], [6.43, 2.77, 6.91], [4.45, 5.46, 7.93], [7.78, 5.83, 1.51], [8.06, 7.37, 3.59], [6.36, 10.1, 8.03], [3.34, 10.71, 8.13], [10.35, 5.96, 9.31], [0.63, 0.55, 2.49], [6.49, 9.52, 4.87], [9.57, 10.13, 4.32], [1.28, 8.43, 4.36], [4.41, 5.15, 1.0]]}}, "density": {"method": "The volume that VASP's r²SCAN+rVV10 gave after the learned potential's quench.", "known_error": "It was 4% from the measured density (root mean square) in 45 oxide glasses and dense films.", "g_per_cm3": 5.92}, "thermal_conductivity": {"method": "Calculated by the harmonic theory of Allen and Feldman, in r²SCAN+rVV10 without spin, by our plane-wave PAW DFT code. That relaxed the cell's atoms again at its volume, to 0.003 eV/Å, and found its force constants by perturbation theory, at 500 eV and Γ. They were interpolated to 4×4×4 wavevectors, with the long-ranged forces of the Born charges. A mode's diffusivity sums its couplings to the others by the heat flux, and we gave that sum's delta function a Gaussian's standard deviation of 1 meV, which is four spacings of the lower half of the modes. The modes have Bose–Einstein statistics, and the structure is frozen at every temperature. Anharmonicity, the long free paths of sound waves, any electrons' heat and a film's interfaces are left out.", "known_error": "It usually reads low, and it failed its check on films. For about 55 bulk oxide glasses at room temperature, it gave a median 0.8 of the measured value, and 0.65 to 1.1 for eight in ten. About a quarter of those were measured as diffusivities, which we multiplied by our own heat capacities. For 19 oxide and nitride films the median was 0.8 too, but that range was 0.5 to 1.6, and it predicted the changes between one laboratory's films no better than assuming none. In–Zn and In–Ga–Zn oxides read 0.45 to 0.75, and no oxide of Hf or Zr could be checked. Other temperatures are nearly unchecked, and the cold values can be much lower still, as Si₃N₄'s was at 100 K.", "at_300_k_w_per_m_k": 0.783, "along_x_y_and_z_at_300_k_w_per_m_k": [0.784, 0.81, 0.756], "by_temperature_w_per_m_k": {"100 K": 0.455, "150 K": 0.589, "200 K": 0.68, "250 K": 0.741, "300 K": 0.783, "400 K": 0.833, "500 K": 0.86, "600 K": 0.876}}, "dielectric_response": {"method": "Perturbation theory in r²SCAN+rVV10 by our DFT code, on a shifted 2×2×2 mesh, with the ions' part from the harmonic modes at Γ. One soft mode can dominate that part in a cell.", "known_error": "These weren't themselves checked against measurements. In 356 oxide cells both constants were a median 2% above those of a method in VASP, whose static constant erred by about 25% against measured oxides. That one was 1.6 to 1.8 times too high for five of nine films with much La or Zr, and only 0.4 to 0.6 of the four highest measured constants, those of Nb₂O₅, SrTa₂O₆, LaLuO₃ and a bismuth borate.", "electronic_dielectric_constant": 4.2, "static_dielectric_constant": 13.3, "mean_born_charges_e": {"Al": 2.7, "In": 3.22, "O": -2.08, "Zn": 2.12}}, "run_times": ["r²SCAN+rVV10 relaxation, perturbation theory with a field and Allen–Feldman sums in our DFT code (103 atoms): 651 s on 16 vCPUs (AMD EPYC)."]}